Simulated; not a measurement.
{"formula": "CsCd13", "space_group": "Fm-3c", "property": "Bader charges", "method": {"name": "r²SCAN, with Bader's analysis of the density", "program": "our DFT code", "known_error": "In our tests on over 100 crystals, our DFT code's and VASP's mean charges of an element differed by 0.01 e in the median, and by about 0.3 e at most, in perchlorates, where our DFT code's match a calculation with all the electrons."}, "notes": ["A Bader charge is not an oxidation state: in a salt it's usually smaller, and in an alloy it also counts how the atoms share the space.", "Our own script averages the atoms' charges, and gives any maximum of the density on a bond between two like atoms of a non-metal or metalloid to those atoms.", "Electrons between the atoms, as in an electride, count as an atom's unless the density has a maximum there."], "values": {"mean_charges_e": {"Cs": 0.67, "Cd": -0.05}, "mean_basin_volumes_Å3": {"Cs": 35.2, "Cd": 23.3}}, "structure": {"cell": {"a": 13.94}, "sites": [["Cs", "8a", 0.25, 0.25, 0.25], ["Cd", "8b", 0, 0, 0], ["Cd", "96i", 0, 0.1207, 0.1799]], "relaxed_in": "r²SCAN", "starting_structure": "a calculated one from the Materials Project"}, "ground_state": {"method": "r²SCAN", "program": "our DFT code", "energy_above_hull_meV_per_atom": 0, "magnetic_order": "none"}, "run_times": {"this_property": ["Our DFT code, r²SCAN single point with Bader charges (28 atoms, 5×5×5 k-mesh): 33 s on 16 vCPUs (Intel Xeon)."]}}